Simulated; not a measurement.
{"title": "HF breaking the Si–O back bond of (*O)₂SiF₂, on α-cristobalite SiO₂(101) with 4.9 single silanols per nm² (after 1 HF)", "sort": "cleavage of a back bond", "process": "chemical etching, by neutral molecules or atoms in a vacuum, with no ions, light or solvent", "equation": "(*O)₂SiF₂ + HF(g) → (*O)SiF₃ + *OH", "notation": "A star marks an atom that is bound to the rest of the solid, a dot a dangling bond, and (g) one molecule or atom in the gas.", "surface": "α-cristobalite SiO₂(101) with 4.9 single silanols per nm². On the reacting Si atom, F took the place of OH. The surface had already been through (*O)₃SiF + HF(g) → (*O)₂SiF₂ + *OH. Each earlier step gave the lowest such product that a search found, whatever its barrier.", "molecules": ["HF, hydrogen fluoride"], "series": [{"series": "A molecule breaks one of a surface atom's bonds (the proton's relay: none; the surface: α-cristobalite SiO₂(101) with 4.9 single silanols per nm²; the site: 1; the bond: to *O (a back bond); the atom's end groups: F₂; the atom's bonds to the solid: 2; the earlier steps: 1 × HF)", "what_changes": "the etchant", "here": "HF"}, {"series": "A molecule breaks one of a surface atom's bonds (the etchant: HF; the surface: α-cristobalite SiO₂(101) with 4.9 single silanols per nm²; the site: 1; the bond: to *O (a back bond); the atom's end groups: F₂; the atom's bonds to the solid: 2; the earlier steps: 1 × HF)", "what_changes": "the proton's relay", "here": "none"}, {"series": "A molecule breaks one of a surface atom's bonds (the etchant: HF; the proton's relay: none; the surface: α-cristobalite SiO₂(101) with 4.9 single silanols per nm²; the site: 1; the bond: to *O (a back bond); the atom's end groups: F₂; the atom's bonds to the solid: 2; the earlier steps: 1 × HF)", "what_changes": "the reacting element", "here": "Si"}, {"series": "A molecule breaks one of a surface atom's bonds (the etchant: HF; the proton's relay: none; the atom's end groups: F₂; the atom's bonds to the solid: 2; the earlier steps: 1 × HF; the kind of bond: one to the solid)", "what_changes": "the surface and its site, and where an atom has unlike bonds the one that breaks", "here": "α-cristobalite SiO₂(101) with 4.9 single silanols per nm²; site 1; (*O)₂SiF₂; bond to *O (a back bond)"}, {"series": "A molecule breaks one of a surface atom's bonds (the etchant: HF; the proton's relay: none; the surface: α-cristobalite SiO₂(101) with 4.9 single silanols per nm²; the site: 1; the atom's end groups at first: F; the kind of bond: one to the solid; the earlier steps' gas: HF)", "what_changes": "the number of earlier steps on that atom", "here": "1, (*O)₂SiF₂, bond to *O (a back bond)"}, {"series": "A molecule breaks one of a surface atom's bonds (the etchant: HX; the proton's relay: none; the surface: α-cristobalite SiO₂(101) with 4.9 single silanols per nm²; the site: 1; the bond: to *O (a back bond); the atom's end groups: X₂; the atom's bonds to the solid: 2; the earlier steps: 1 × HX)", "what_changes": "the halogen X", "here": "F"}], "method": {"slab": "The slab was cut from the bulk crystal, with two sheets of tetrahedra. Its lowest layers are held at the bulk's places, and their cut bonds are capped with H. Its top was annealed with the learned potential PET-MAD-S 1.6, and r²SCAN+rVV10 then chose among several forms. For this record DFT relaxed all but the 40 held atoms of the slab's 113 (Si₃₂H₁₆O₆₃F₂), in a periodic cell of 12.86 by 12.86 Å at 99° (1.63 nm²) that is 22.5 Å high.", "dft": "Plane-wave PAW DFT, with a cutoff of 570 eV (around which the plane waves fade out), the Γ point alone, Gaussian smearing of 0.01 eV and a dipole correction. Each gas is one molecule in a box, at the same cutoff. Structures were converged on r²SCAN+rVV10's own forces, to 0.03 eV/Å unless a doubt says otherwise, by our optimiser, in which a learned potential only chooses the next point. Each energy is then a single point with a search for lower electronic states, magnetic ones included. The values in HSE06-D3(BJ), rev-vdW-DF2, RPBE and ωB97M-V are such single points on r²SCAN+rVV10's structures, and not those methods' own minima or saddles. RPBE has no dispersion term, so can put a state that dispersion binds, as it does a large adsorbed molecule, far too high.", "search": "Paths were searched with the potential PET-MAD (PET-MAD-S 1.6, learned from r²SCAN without spin), with D3(BJ) added. From 2 choices of reacting atoms it relaxed 201 poses with the bonds half made, tried to climb from 27 of them to saddles, and drove the bonds from 16 other starts, and found 43 paths, repeats included. 6 of the lowest paths were then tried in DFT. The record gives one that runs downhill from the gas if there is one, and otherwise the lowest, preferring those without side reactions. Each saddle has a negative curvature in DFT, and was followed down on both sides. A lower path, or another reaction altogether, may exist. Any barrier between the gas and the path's start wasn't searched for in DFT. Beside those counts, a second search from 40 new starts, with another learned potential, offered DFT two further paths. The lowest product was also sought by a second search, from new starts.", "clusters": "A value “on a cluster” is the slab's in ωB97M-V, plus the named method's less ωB97M-V's on H9F3O3Si3, which is cut from each structure around the reacting atoms, with H on its 7 cut bonds. A gas is its own cluster. Those runs are the DFT code's, all-electron and scalar-relativistic, with the functionals in x2c-TZVPPall with added diffuse functions, and with no counterpoise correction. CCSD(T) is on restricted Hartree–Fock orbitals, with a frozen core and frozen natural orbitals, in x2c-TZVPPall, and MP2 adds the step to x2c-QZVPPall with diffuse functions, without extrapolating. Whatever the cluster leaves out, such as most of a molecule's binding by dispersion, stays the hybrid's. As a test of the cut, the change from r²SCAN+rVV10 to ωB97M-V in the barrier differs by 0.07 eV between cluster and slab, or 5% of that value. The lowest product has a cluster of its own, around its reacting atoms and any other changed bonds, which is cut from the surface before the step too. No test of that cut is given.", "zero_point_terms": "They are harmonic, from the vibrations of 8 atoms at and around the reacting bonds, with all the others held.", "warnings": "The optimiser's points go through the program's interface for dynamics, which can warn of a trajectory's energy whenever the search jumps to an unrelated structure. A real change of electronic state at a given structure shows against its single point, and is then listed as a doubt."}, "known_errors": ["Where 17 saddles from the same search were set against experiments, mostly for small molecules on silicon and metals, r²SCAN+rVV10's energy from the gas was off by 0.38 eV on average (70% of their mean size), and too low in 16. Against seven measured activation energies of eliminations from silanes, halodisilanes and germanes in the gas, r²SCAN+rVV10 with zero-point terms was off by 0.18 eV on average (8%), and missed our mark on the changes between like reactions (0.28 eV off, or about 100% of their mean size). On those molecules ωB97M-V (7%) and CCSD(T) (5%) met our marks. The highest step of one atom's removal didn't predict the measured activation energies of eight whole etches of Si and SiO₂, and missed our mark. Three of those, all by halogens or their atoms, had a stage for which no path to a stable product was found, and the other five were off by 0.8 eV on average (about 80%).", "In a random 44 steps with a whole barrier, a harder search from another seed moved that by a mean 0.04 eV (3%), and lowered no highest saddle by over 0.05 eV, but in two it found only a barrier 0.3 or 0.5 eV (5 or 48%) higher. Of eight with a partial or stray path, it lowered one by 1.05 eV (75% of those barriers' mean). Of 11 with no barrier, it gave a saddle in one. ", "Energies are electronic ones, extrapolated to no smearing, with no zero-point, thermal or entropy terms and no spin–orbit coupling. They hold for this slab and coverage, and the slab's size wasn't varied for this case.", "A surface that earlier steps prepared may not be in its lowest form. "], "doubts": ["Some of these results are doubtful; see the notes after them."], "reacting_bonds": {"mechanism_searched": "The reacting Si atom gains F, and the O atom from which it parts gains H.", "site_and_mechanism": "directly", "bonds_to_form": ["Si81–F114", "O85–H115"], "bonds_to_break": ["F114–H115", "Si81–O85"]}, "outcome": "Two saddles were found on the path.", "values": [{"quantity": "barrier", "definition": "The energy of saddle 1 less that of the adsorbed complex. It's the path's largest rise from a minimum to a later saddle. The path itself starts 0.44 eV above the latter, and no barrier between those two was calculated.", "eV": {"r²SCAN+rVV10": 1.37, "CCSD(T) on a cluster": 1.58, "HSE06-D3(BJ)": 1.48, "rev-vdW-DF2": 1.39, "RPBE": 1.59, "ωB97M-V": 1.43}, "agreement": "The slab's 4 methods with dispersion span 0.11 eV, or 8% of r²SCAN+rVV10's value.", "zero_point_term_to_add_eV": {"r²SCAN+rVV10": -0.07}}, {"quantity": "saddle's energy from the gas", "definition": "The energy of saddle 1 less that of the reactants apart. It's negative where the saddle lies below the gas's level.", "eV": {"r²SCAN+rVV10": 0.7, "CCSD(T) on a cluster": 1.01, "HSE06-D3(BJ)": 0.86, "rev-vdW-DF2": 0.79, "RPBE": 1.24, "ωB97M-V": 0.85}, "agreement": "The slab's 4 methods with dispersion agree on the sign, and span 0.16 eV, or 23% of r²SCAN+rVV10's value. RPBE, without dispersion, has the same sign as r²SCAN+rVV10.", "zero_point_term_to_add_eV": {"r²SCAN+rVV10": 0.01}}, {"quantity": "reverse barrier", "definition": "The energy of saddle 1 less that of the path's end. It's the largest such rise on the way back from the path's end.", "eV": {"r²SCAN+rVV10": 1.03, "CCSD(T) on a cluster": 1.21, "HSE06-D3(BJ)": 1.05, "rev-vdW-DF2": 1.01, "RPBE": 1.2, "ωB97M-V": 1.1}, "agreement": "The slab's 4 methods with dispersion span 0.09 eV, or 9% of r²SCAN+rVV10's value.", "zero_point_term_to_add_eV": {"r²SCAN+rVV10": -0.1}}, {"quantity": "adsorption energy", "definition": "The energy of the adsorbed complex less that of the reactants apart. It's negative where the gas binds, before it reacts. Only places near the reacting sites were searched.", "eV": {"r²SCAN+rVV10": -0.67, "CCSD(T) on a cluster": -0.57, "HSE06-D3(BJ)": -0.62, "rev-vdW-DF2": -0.6, "RPBE": -0.35, "ωB97M-V": -0.58}, "agreement": "The slab's 4 methods with dispersion agree on the sign, and span 0.09 eV, or 13% of r²SCAN+rVV10's value. RPBE, without dispersion, has the same sign as r²SCAN+rVV10.", "zero_point_term_to_add_eV": {"r²SCAN+rVV10": 0.08}}, {"quantity": "reaction energy", "definition": "The energy of the path's end less that of the reactants apart. It's negative where the step releases energy. The product is the minimum in which this path ends, and may not be the lowest.", "eV": {"r²SCAN+rVV10": -0.33, "CCSD(T) on a cluster": -0.2, "HSE06-D3(BJ)": -0.19, "rev-vdW-DF2": -0.22, "RPBE": 0.04, "ωB97M-V": -0.24}, "agreement": "The slab's 4 methods with dispersion agree on the sign, and span 0.14 eV, or 42% of r²SCAN+rVV10's value. RPBE, without dispersion, has the opposite sign to r²SCAN+rVV10.", "zero_point_term_to_add_eV": {"r²SCAN+rVV10": 0.1}}, {"quantity": "reaction energy to the lowest product found", "definition": "The same equation's energy, to the lowest product of a separate search over sites and conformers, which a learned potential proposed and DFT relaxed. No path to that product was calculated. This case's series take this value. Its route or site: directly. In it O78 is bonded to H115 and Si54; Si81 is bonded to F114, F111, F112 and O85; F114 is bonded to Si81; H115 is bonded to O78.", "eV": {"r²SCAN+rVV10": -0.5, "CCSD(T) on a cluster": -0.43, "HSE06-D3(BJ)": -0.39, "rev-vdW-DF2": -0.44, "RPBE": -0.29, "ωB97M-V": -0.43}, "agreement": "The slab's 4 methods with dispersion agree on the sign, and span 0.11 eV, or 22% of r²SCAN+rVV10's value. RPBE, without dispersion, has the same sign as r²SCAN+rVV10."}], "rate_constants": {"about": "log₁₀ of rates in s⁻¹ over one saddle at one site, by harmonic transition-state theory. Each takes its method's energies, and r²SCAN+rVV10's quantum vibrations of the atoms that the zero-point terms cover, with those under 50 cm⁻¹ raised to that. The spread is that of the methods with dispersion. It isn't the whole error, since tunnelling, other paths, anharmonic motion and the other atoms' entropy are left out. None is given where a barrier is too low for the theory, or from a molecule that the method binds by under 3kT. They haven't been checked against measurements, and aren't rates of growth or etching.", "tables": [{"of": "From the gas over saddle 1. It's for a free site and an ideal gas at 1 Torr, and holds while adsorbed molecules mostly desorb again. None is given where they would mostly fill the site.", "rates": [{"celsius": 25, "log10_per_second": {"r²SCAN+rVV10": null, "CCSD(T) on a cluster": -14.8, "HSE06-D3(BJ)": -12.3, "rev-vdW-DF2": -11.2, "RPBE": -18.8, "ωB97M-V": -12.2}}, {"celsius": 250, "log10_per_second": {"r²SCAN+rVV10": -4.8, "CCSD(T) on a cluster": -7.7, "HSE06-D3(BJ)": -6.3, "rev-vdW-DF2": -5.7, "RPBE": -10.0, "ωB97M-V": -6.3}, "spread_in_decades": 2.9}, {"celsius": 600, "log10_per_second": {"r²SCAN+rVV10": -2.1, "CCSD(T) on a cluster": -3.9, "HSE06-D3(BJ)": -3.1, "rev-vdW-DF2": -2.7, "RPBE": -5.3, "ωB97M-V": -3.0}, "spread_in_decades": 1.8}]}, {"of": "From the adsorbed complex over saddle 1. The molecule can desorb instead, so this doesn't rank gases by how readily they react.", "rates": [{"celsius": 25, "log10_per_second": {"r²SCAN+rVV10": -10.0, "CCSD(T) on a cluster": -13.5, "HSE06-D3(BJ)": -11.8, "rev-vdW-DF2": -10.4, "RPBE": -13.7, "ωB97M-V": -11.0}, "spread_in_decades": 3.5}, {"celsius": 250, "log10_per_second": {"r²SCAN+rVV10": -0.6, "CCSD(T) on a cluster": -2.6, "HSE06-D3(BJ)": -1.7, "rev-vdW-DF2": -0.9, "RPBE": -2.7, "ωB97M-V": -1.2}, "spread_in_decades": 2.0}, {"celsius": 600, "log10_per_second": {"r²SCAN+rVV10": 4.4, "CCSD(T) on a cluster": 3.2, "HSE06-D3(BJ)": 3.8, "rev-vdW-DF2": 4.2, "RPBE": 3.1, "ωB97M-V": 4.0}, "spread_in_decades": 1.2}]}, {"of": "Backwards from the path's end over saddle 1.", "rates": [{"celsius": 25, "log10_per_second": {"r²SCAN+rVV10": -3.8, "CCSD(T) on a cluster": -6.8, "HSE06-D3(BJ)": -4.1, "rev-vdW-DF2": -3.4, "RPBE": -6.6, "ωB97M-V": -4.9}, "spread_in_decades": 3.4}, {"celsius": 250, "log10_per_second": {"r²SCAN+rVV10": 3.0, "CCSD(T) on a cluster": 1.3, "HSE06-D3(BJ)": 2.8, "rev-vdW-DF2": 3.2, "RPBE": 1.4, "ωB97M-V": 2.4}, "spread_in_decades": 1.9}, {"celsius": 600, "log10_per_second": {"r²SCAN+rVV10": 6.6, "CCSD(T) on a cluster": 5.5, "HSE06-D3(BJ)": 6.5, "rev-vdW-DF2": 6.7, "RPBE": 5.6, "ωB97M-V": 6.2}, "spread_in_decades": 1.2}]}]}, "states": {"about": "All of these are r²SCAN+rVV10's, unless a key names another method. An atom's number is its place in the cell, and a bonded neighbour is any atom within about 1.3 times the sum of the covalent radii, which at a saddle can be a mere contact. Energies count from the surface before the step, with any arriving gas far away. An imaginary wavenumber is from DFT's curvature along a direction that the optimiser's model gave, so its size is a lower limit. Stiff vibrations are the harmonic ones above 1300 cm⁻¹, of the atoms around the reacting bonds alone. A slab's gap and edges are those of the whole thin slab at its k-points, surface states and underside included, so they aren't the material's own. Where a molecule has no bound empty level, its LUMO is a state of its box. The dipole is the whole cell's, and is positive where its positive end is on top.", "in_order": [{"state": "the surface before the step", "is": "a minimum", "lengths_Å": {"Si81–O85": 1.6}, "bonded_neighbours_Å": {"Si81": "F112 1.57, F111 1.58, O78 1.60, O85 1.60", "O85": "Si81 1.60, Si61 1.61"}, "bader_charges_e": {"Si81": 3.39, "O85": -1.68}, "gap_eV": {"r²SCAN+rVV10": 6.63, "HSE06-D3(BJ)": 7.74}, "band_edges_from_the_vacuum_eV": {"r²SCAN+rVV10": {"highest_filled": -8.2, "lowest_empty": -1.57}, "HSE06-D3(BJ)": {"highest_filled": -9.13, "lowest_empty": -1.39}}, "dipole_e_Å": -0.15, "angles_deg": {"Si81–O85–Si61": 159}}, {"state": "the arriving gas", "is": "a molecule of HF", "lengths_Å": {"F114–H115": 0.92}, "stiff_vibrations_per_cm": [4095], "bonded_neighbours_Å": {"F114": "H115 0.92", "H115": "F114 0.92"}, "bader_charges_e": {"F114": -0.72, "H115": 0.72}, "homo_lumo_gap_eV": {"r²SCAN+rVV10": 9.73, "HSE06-D3(BJ)": 10.74}}, {"state": "the adsorbed complex", "is": "a minimum off the path, the lowest that was found with the gas whole, which may lie at another site", "energy_eV": -0.67, "lengths_Å": {"F114–H115": 0.97, "H115–O98": 1.54, "F114–H108": 1.82}, "stiff_vibrations_per_cm": [3082], "bonded_neighbours_Å": {"O98": "H102 0.96, Si74 1.66", "H108": "O105 0.97", "F114": "H115 0.97", "H115": "F114 0.97"}, "bader_charges_e": {"O98": -1.43, "H108": 0.65, "F114": -0.78, "H115": 0.74, "sum over the atoms from the gas": -0.04}, "gap_eV": {"r²SCAN+rVV10": 6.63, "HSE06-D3(BJ)": 7.76}, "dipole_e_Å": -0.3}, {"state": "the path's start", "is": "a minimum", "energy_eV": -0.23, "lengths_Å": {"Si81–F114": 3.72, "O85–H115": 2.51, "F114–H115": 0.93, "Si81–O85": 1.6}}, {"state": "saddle 1", "is": "a saddle", "energy_eV": 0.7, "lengths_Å": {"Si81–F114": 1.9, "O85–H115": 1.28, "F114–H115": 1.1, "Si81–O85": 1.78}, "angles_deg": {"H115–F114–Si81": 77, "O85–Si81–F114": 72, "F114–H115–O85": 132, "Si81–O85–H115": 78}, "imaginary_wavenumber_per_cm": 594, "stiff_vibrations_per_cm": [1982], "bonded_neighbours_Å": {"Si81": "F111 1.60, F112 1.64, F114 1.90, O78 1.64, O85 1.78, O57 2.14", "O85": "Si61 1.63, Si81 1.78", "F114": "H115 1.10, Si81 1.90", "H115": "F114 1.10"}, "bader_charges_e": {"Si81": 3.38, "O85": -1.6, "F114": -0.78, "H115": 0.69, "sum over the atoms from the gas": -0.09}, "gap_eV": {"r²SCAN+rVV10": 6.63, "HSE06-D3(BJ)": 7.77}, "dipole_e_Å": -0.39, "other_bonds_since_the_reactants": "O57–Si81 formed"}, {"state": "intermediate 1", "is": "a minimum", "energy_eV": 0.08, "lengths_Å": {"Si81–F114": 1.63, "O85–H115": 0.97, "F114–H115": 1.99, "Si81–O85": 2.06}, "other_bonds_since_the_reactants": "O57–Si81 formed"}, {"state": "saddle 2", "is": "a saddle", "energy_eV": 0.11, "lengths_Å": {"Si81–F114": 1.62, "O85–H115": 0.97, "F114–H115": 1.94, "Si81–O85": 2.06}, "angles_deg": {"H115–F114–Si81": 83, "O85–Si81–F114": 78, "F114–H115–O85": 101, "Si81–O85–H115": 96}, "imaginary_wavenumber_per_cm": 46, "stiff_vibrations_per_cm": [3695], "bonded_neighbours_Å": {"Si81": "F111 1.59, F114 1.62, F112 1.63, O78 1.64, O85 2.06", "O85": "H115 0.97, Si61 1.67, Si81 2.06", "F114": "Si81 1.62", "H115": "O85 0.97"}, "bader_charges_e": {"Si81": 3.38, "O85": -1.47, "F114": -0.86, "H115": 0.65, "sum over the atoms from the gas": -0.22}, "gap_eV": {"r²SCAN+rVV10": 6.56, "HSE06-D3(BJ)": 7.68}, "dipole_e_Å": -0.28}, {"state": "the path's end", "is": "a minimum", "energy_eV": -0.33, "lengths_Å": {"Si81–F114": 1.57, "O85–H115": 0.96, "F114–H115": 2.41, "Si81–O85": 2.54}, "stiff_vibrations_per_cm": [3790], "bonded_neighbours_Å": {"Si81": "F111 1.56, F114 1.57, F112 1.61, O78 1.59", "O85": "H115 0.96, Si61 1.65", "F114": "Si81 1.57", "H115": "O85 0.96"}, "bader_charges_e": {"Si81": 3.39, "O85": -1.44, "F114": -0.86, "H115": 0.63, "sum over the atoms from the gas": -0.23}, "gap_eV": {"r²SCAN+rVV10": 6.49, "HSE06-D3(BJ)": 7.6}, "dipole_e_Å": -0.11}]}, "structures": {"about": "Positions in Å of the reacting groups and the atoms that hold them, with the vacuum along +z. The minima and saddles are r²SCAN+rVV10's. The slab is periodic in its plane, so two bonded atoms may be printed a cell apart.", "the path's start": "O57 5.22 11.25 11.38; Si61 7.35 14.18 11.86; O78 3.65 13.33 12.46; Si81 4.85 13.13 13.49; O85 6.27 13.55 12.88; F111 4.54 14.07 14.71; F112 4.89 11.67 14.08; F114 8.20 11.97 14.64; H115 8.29 12.36 13.80", "saddle 1": "O57 5.50 11.35 11.63; Si61 7.40 14.09 11.86; O78 3.92 13.26 12.33; Si81 4.93 12.48 13.35; O85 6.43 13.36 12.94; F111 4.61 13.28 14.70; F112 4.08 11.12 13.67; F114 6.37 11.60 14.21; H115 6.87 12.44 13.71", "saddle 2": "O57 5.32 11.17 11.61; Si61 7.46 14.11 11.81; O78 4.02 13.28 12.32; Si81 4.73 12.51 13.58; O85 6.52 13.33 12.95; F111 4.62 13.58 14.75; F112 3.51 11.49 13.94; F114 5.82 11.47 14.17; H115 7.09 12.77 13.50", "the path's end": "O57 5.11 10.90 11.59; Si61 7.51 14.03 11.82; O78 3.82 13.27 12.41; Si81 4.28 13.21 13.94; O85 6.56 13.13 12.81; F111 4.97 14.50 14.48; F112 2.92 13.14 14.80; F114 4.97 11.89 14.41; H115 7.02 12.41 13.25"}, "notes_on_the_results": {"doubts": ["The path's start lies 0.44 eV above the adsorbed complex. No path up to it was converged, so a higher saddle may lie there."]}, "run_times": ["r²SCAN+rVV10 relaxation, with the learned potential PET-MAD choosing the steps, 15 runs (111 to 115 atoms): 30 to 113 s each on 16 vCPUs (AMD EPYC).", "r²SCAN+rVV10 single point, with a search for lower electronic states, 20 runs (111 to 115 atoms): 39 to 56 s each on 16 vCPUs (AMD EPYC).", "search for the lowest product with the learned potential PET-MAD and D3(BJ), 2 runs (113 to 115 atoms): 576 to 879 s each on 16 vCPUs (AMD EPYC).", "r²SCAN+rVV10 relaxation of a molecule in the DFT code, with the learned potential PET-MAD choosing the steps (2 atoms): 11 s on 8 vCPUs (AMD EPYC).", "r²SCAN+rVV10 single point of a molecule in the DFT code, with a search for lower electronic states (2 atoms): 17 s on 8 vCPUs (AMD EPYC).", "relaxations with the learned potential PET-MAD and D3(BJ) (113 atoms): 721 s on 8 vCPUs (AMD EPYC).", "search for the step's paths with the learned potential PET-MAD and D3(BJ) (115 atoms): 2,401 s on 16 vCPUs (Intel Xeon).", "starts for a second search with the learned potential PET-MAD and D3(BJ) (115 atoms): 301 s on 8 vCPUs (Intel Xeon).", "searches for saddles and their ends with a learned potential, and not DFT (115 atoms): 86 s on one shared H100.", "single points on a second search's paths with the learned potential PET-MAD and D3(BJ) (115 atoms): 123 s on 4 vCPUs (Intel Xeon).", "r²SCAN+rVV10 search for saddles and their ends in the DFT code, with the learned potential PET-MAD choosing the steps (115 atoms): 990 s on 16 vCPUs (AMD EPYC).", "first guesses at the step's saddles with the learned potential PET-MAD and D3(BJ) (115 atoms): 394 s on 16 vCPUs (Intel Xeon).", "relaxations with a learned potential, and not DFT (115 atoms): 65 s on one shared H100.", "checks of the proposed structures with the learned potential PET-MAD and D3(BJ) (115 atoms): 40 s on 8 vCPUs (AMD EPYC).", "rev-vdW-DF2 single point, with a search for lower electronic states, 2 runs (113 to 115 atoms): 33 to 50 s each on 16 vCPUs (AMD EPYC, Intel Xeon).", "RPBE single point, with a search for lower electronic states, 2 runs (113 to 115 atoms): 29 to 35 s each on 16 vCPUs (AMD EPYC, Intel Xeon).", "HSE06-D3(BJ) single point, with a search for lower electronic states (115 atoms): 407 s on 16 vCPUs (AMD EPYC).", "ωB97M-V single point, with a search for lower electronic states (115 atoms): 432 s on 16 vCPUs (AMD EPYC).", "rev-vdW-DF2 single point of a molecule in the DFT code, with a search for lower electronic states (2 atoms): 9 s on 8 vCPUs (AMD EPYC).", "RPBE single point of a molecule in the DFT code, with a search for lower electronic states (2 atoms): 6 s on 8 vCPUs (AMD EPYC).", "HSE06-D3(BJ) single point of a molecule in the DFT code, with a search for lower electronic states (2 atoms): 12 s on 8 vCPUs (AMD EPYC).", "ωB97M-V single point of a molecule in the DFT code, with a search for lower electronic states (2 atoms): 30 s on 8 vCPUs (AMD EPYC).", "HSE06-D3(BJ) single point, with a search for lower electronic states (113 atoms): 13 s on one H200.", "ωB97M-V single point, with a search for lower electronic states (113 atoms): 27 s on one H200.", "rev-vdW-DF2 single points on 4 structures in the DFT code, with a search for lower electronic states (115 atoms): 193 s on 16 vCPUs (AMD EPYC).", "RPBE single points on 4 structures in the DFT code, with a search for lower electronic states (115 atoms): 74 s on 16 vCPUs (AMD EPYC).", "HSE06-D3(BJ) single points on 4 structures in the DFT code, with a search for lower electronic states (115 atoms): 68 s on one H200.", "ωB97M-V single points on 4 structures in the DFT code, with a search for lower electronic states (115 atoms): 97 s on one H200.", "r²SCAN+rVV10 force constants by finite differences in the DFT code, 5 runs (113 to 115 atoms): 221 to 311 s each on 16 vCPUs (AMD EPYC).", "r²SCAN+rVV10 force constants by finite differences in the DFT code (2 atoms): 25 s on 8 vCPUs (AMD EPYC).", "single points of a molecule or a capped cluster in HSE06-D3(BJ), ωB97M-V, r²SCAN+rVV10, in a triple-zeta basis, in the DFT code, 8 runs (2 to 18 atoms): 3 to 15 s each on 8 vCPUs (AMD EPYC, AMD EPYC 9755).", "CCSD(T) of a molecule or a capped cluster in a triple-zeta basis, with MP2 in a quadruple-zeta one, in the DFT code, 7 runs (10 to 18 atoms): 26 to 56 s each on 16 vCPUs (AMD EPYC, AMD EPYC 9755, Intel Xeon 6975P-C).", "CCSD(T) of a molecule or a capped cluster in a triple-zeta basis, with MP2 in a quadruple-zeta one, in the DFT code (2 atoms): 4 s on 8 vCPUs (AMD EPYC)."]}